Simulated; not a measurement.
{"formula": "CeVBr6", "space_group": "C2/m", "property": "magnetic ground state among collinear orders", "method": {"name": "r²SCAN+U+rVV10 (U = 1 eV on V)", "program": "dft", "known_error": "On oxides and halides with a U in our tests, it told rightly whether a magnet has a net moment or is an antiferromagnet in 158 of 184, missed measured ordered moments by 0.3 μB on average, and gave an order to 10 of 11 that really have none."}, "notes": ["The moments are spins alone, and a site's is that within a sphere whose radius is about 0.4 of its atom's shortest bond.", "r²SCAN leaves the 4f electron of trivalent Ce at the Fermi level, which can make an insulator a metal. A partly filled 4f shell has several states in r²SCAN, and a calculation can end in one that is up to 0.1 eV per atom above the lowest.", "Beside the open 4f shell of trivalent Ce, Eu or Yb, the gap in r²SCAN+U+rVV10 usually opens at the 4f levels, and was 4 to 8 times too narrow in our tests on five oxides.", "The moment on Ce is the spin alone, without the orbital moment, which opposes the spin and is usually larger."], "caution": "Some of these results are doubtful; see the notes after them.", "structure": {"cell": {"a": 6.672, "b": 11.628, "c": 6.658, "beta": 108.36}, "sites": [["Ce", "2a", 0, 0, 0], ["V", "2d", 0, 0.5, 0.5], ["Br", "4i", 0.2537, 0, 0.7397], ["Br", "8j", 0.2284, 0.3382, 0.7344]], "relaxed_in": "r²SCAN+U+rVV10 (U = 1 eV on V)", "starting_structure": "a calculated one from the Alexandria database"}, "values": {"magnetic_order": "ferromagnetic", "kind_of_order_is_decided_in_this_method": false, "net_moment_μB_per_formula_unit": 3.0, "magnetisation_T": 0.14, "site_moments_μB": {"Ce": 0.4, "V": 2.37}, "list_of_orders": [{"order": "parallel spins", "energy_meV_per_magnetic_atom": 0}, {"order": "spins opposed in none of the V–V pairs at 6.67 Å and half at 6.70 Å", "energy_meV_per_magnetic_atom": 1.0}, {"order": "spins opposed in none of the V–V pairs at 6.67 Å and all at 6.70 Å", "energy_meV_per_magnetic_atom": 2.0}, {"order": "spins opposed in all of the V–V pairs at 6.67 Å and half at 6.70 Å", "energy_meV_per_magnetic_atom": 9.5}]}, "ground_state": {"method": "r²SCAN+U+rVV10", "program": "dft", "energy_above_hull_meV_per_atom": 99}, "notes_on_the_results": {"notes": ["By their coarse meshes of k-points, the list's energies can be several meV off.", "The magnetic order is undecided, since the lowest states are too close to rank with confidence. One of them has opposed spins and no net moment, and the values are for another.", "This is the lowest state found from 16 collinear starts. The list's distances and energies, per V, are from rougher runs with fewer k-points, on the structure relaxed from parallel spins. With the full k-points, and relaxed only where that promised a gain, the best other state of short period (spins opposed in none of the pairs at 6.67 Å and all at 6.70 Å) lies 1.9 meV per V higher. An order that turns over less often, as with two layers up and two down, or unevenly, as with one spin in four, lies closer to parallel spins, at +1.0 meV per V with the full k-points, but isn't counted as the best other state. The gap depends on the order: in r²SCAN+U+rVV10 and on the same k-points, another state, with opposed spins and no net moment, has a gap that is 0.05 eV wider. The list leaves out further states, from +39 up.", "The electrons with a U may settle in several states, and this is the lowest that a search found in this cell."]}}